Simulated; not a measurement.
{"formula": "NiSb2O4", "space_group": "P4_2/mbc", "property": "lattice thermal conductivity", "of": {"temperature_K": 600}, "method": {"name": "the phonons' Boltzmann equation with three-phonon, four-phonon and isotope scattering but none by spins, and wave-like tunnelling between branches, on forces from r²SCAN+U", "program": "The DFT code, phono3py 4.13 and FourPhonon 1.3, with our own scripts for the force constants", "known_error": "In our test of r²SCAN near 300 K on 7 crystals with such strongly damped phonons, it was typically a factor of 1.4 from the measured value, and mostly too low. None of those was a metal or a magnet, or held hydrogen."}, "notes": ["The conductivity is a mean over directions, for the perfect lattice as it is at 0 K, whether or not that survives to this temperature.", "The force constants were fitted to the forces in 50 randomly displaced supercells, with Born charges found by perturbation theory with PBEsol+U, on the crystal as relaxed in that, with a U of 6.2 eV on Ni.", "The forces are those of the antiferromagnetic state that was calculated, at 0 K. Heat that the spins carry is left out, and so is their scattering of phonons. That scattering would lower the lattice's part, above all where the spins are disordered. In our test at 300 K, MnF₂, MnO and MnTe, and NiO and Fe₂O₃ with a U, came out at 0.7 to 1.4 times their measured conductivities, but Cr₂O₃ at 3.4 times.", "The strongest bonds set the cubic forces' share, which says little of a loosely held atom.", "The carriers' medians are weighted by the heat that each mode carries, and that of the free path needn't be the product of the other two. These medians follow whichever modes still carry the heat, so more scattering can raise them.", "Branches are counted from the lowest at each wavevector.", "The phonons' mesh has 225 wavevectors, and a listed mode's share of the heat is that of all its equivalent wavevectors together. The modes nearest Γ also stand for the longer waves that the mesh misses, so their shares, and those of the lowest frequencies, depend on the mesh. The four-phonon rates are sampled at random, so the lifetime and share of a mode that is scattered mostly that way can be far off.", "Tunnelling between branches is in the conductivity, and is left out of the shares of the heat and of the medians.", "The grains' walls are taken to scatter every phonon. The values by axis within one grain have the bulk crystal's tunnelling.", "An element's sites are numbered in the order in which the structure lists them.", "The heat capacity and the diffusivity too are the vibrations' alone.", "Wavevectors q are in the reciprocal axes of the conventional cell.", "The values leave out spin–orbit coupling.", "The remaining notes are on the crystal's structure and ground state.", "In our tests on oxides of divalent Mn or Ni, the gap in r²SCAN with a U was mostly too narrow, by up to 1.8 eV.", "r²SCAN+U can choose the wrong magnetic order, or give one to a crystal that really has none."], "caution": "Some of these results are doubtful; see the notes after them.", "structure": {"cell": {"a": 8.436, "c": 5.948}, "sites": [["Ni", "4d", 0, 0.5, 0.25], ["Sb", "8h", 0.1645, 0.1725, 0], ["O", "8g", 0.1767, 0.6767, 0.25], ["O", "8h", 0.1367, 0.4011, 0]], "relaxed_in": "r²SCAN+U (U = 2.4 eV on Ni)", "starting_structure": "a measured one from the Crystallography Open Database"}, "values": {"conductivity_W_per_m_K": 1.6, "conductivity_by_axis_W_per_m_K": {"a": 1.5, "b": 1.5, "c": 1.9}, "isotopically_pure_conductivity_W_per_m_K": 1.6, "conductivity_in_100_nm_grains_W_per_m_K": 1.5, "conductivity_by_axis_within_one_100_nm_grain_W_per_m_K": {"a": 1.3, "b": 1.3, "c": 1.7}, "frequency_below_which_heat_is_carried_in_100_nm_grains_cm-1": {"50%": 55, "90%": 344}, "percent_of_heat_by_the_lowest_three_branches_in_100_nm_grains": 50, "lattice_thermal_diffusivity_mm2_per_s": 0.63, "isochoric_heat_capacity_MJ_per_m3_K": 2.57, "heat_carriers": {"median_free_path_nm": 5.3, "median_speed_km_per_s": 1.9, "median_lifetime_ps": 3.1, "percent_of_heat_capacity_that_carries_half_the_heat": 1.7}, "frequency_below_which_heat_is_carried_cm-1": {"50%": 47, "90%": 286}, "percent_of_heat_by_frequency_cm-1": {"0 to 50": 52, "50 to 100": 17, "100 to 150": 7, "150 to 200": 9, "200 to 250": 4, "250 to 300": 2, "300 to 350": 1, "350 to 400": 3, "400 to 450": 2, "over 450": 4}, "percent_of_heat_by_branch": {"1": 20, "2": 19, "3": 17, "4": 3, "5": 1, "6": 1, "7 to 84": 40}, "modes_that_carry_the_most_heat": [{"branch": 3, "at": "q = (1/5, 0, 0)", "equivalent_wavevectors": 4, "frequency_cm-1": 28, "speed_km_per_s": 3.5, "lifetime_ps": 16, "percent_of_heat": 5.6}, {"branch": 1, "at": "q = (2/5, 1/5, 1/9)", "equivalent_wavevectors": 16, "frequency_cm-1": 31, "speed_km_per_s": 2.8, "lifetime_ps": 6.3, "percent_of_heat": 3.3}, {"branch": 2, "at": "q = (1/5, 0, 0)", "equivalent_wavevectors": 4, "frequency_cm-1": 22, "speed_km_per_s": 2.8, "lifetime_ps": 15, "percent_of_heat": 3.3}, {"branch": 2, "at": "q = (1/5, 0, 1/9)", "equivalent_wavevectors": 8, "frequency_cm-1": 25, "speed_km_per_s": 2.4, "lifetime_ps": 12, "percent_of_heat": 3.2}, {"branch": 1, "at": "q = (2/5, 1/5, 0)", "equivalent_wavevectors": 8, "frequency_cm-1": 30, "speed_km_per_s": 3.5, "lifetime_ps": 7.0, "percent_of_heat": 3.0}, {"branch": 3, "at": "q = (0, 0, 1/9)", "equivalent_wavevectors": 2, "frequency_cm-1": 30, "speed_km_per_s": 4.5, "lifetime_ps": 13, "percent_of_heat": 2.9}, {"branch": 2, "at": "q = (1/5, 1/5, 1/9)", "equivalent_wavevectors": 8, "frequency_cm-1": 31, "speed_km_per_s": 2.4, "lifetime_ps": 12, "percent_of_heat": 2.9}, {"branch": 1, "at": "q = (1/5, 0, 1/9)", "equivalent_wavevectors": 8, "frequency_cm-1": 22, "speed_km_per_s": 2.1, "lifetime_ps": 12, "percent_of_heat": 2.7}], "heat_capacity_weighted_anharmonic_linewidth_percent_of_frequency": 5.0, "cubic_forces_at_classical_thermal_displacements_percent_of_harmonic": 23, "four_phonon_percent_of_heat_carrying_phonons_scattering": 31, "tunnelling_percent_of_conductivity": 27}, "ground_state": {"method": "r²SCAN+U", "program": "dft", "energy_above_hull_meV_per_atom": 0, "magnetic_order": "antiferromagnetic"}, "notes_on_the_results": {"notes": ["The conductivity would be 48% higher without four-phonon scattering, and unchanged in the relaxation-time approximation.", "Our own correction for the longest sound waves, which phono3py's mesh samples poorly, gives 9% of the conductivity.", "Tunnelling isn't calculated again for the mean values without four-phonon scattering, with one isotope of each element and in grains, but is held at 0.43 W/(m K).", "By the fitted force constants, the lowest optical mode at Γ is 54 cm⁻¹, moving the atoms mostly along c, with 87% of its kinetic energy on Sb and 12% on O (11% on O1); and the lowest mode of the waves that double the cell, at M, is 26 cm⁻¹, moving the atoms mostly perpendicular to c, with 60% of its kinetic energy on Sb, 23% on Ni and 17% on O. Under 40 cm⁻¹ the fit can be off by tens of cm⁻¹, and can hide a weak instability.", "At 600 K its phonons are strongly damped. Heat then also shifts their frequencies, which is left out, and can change the value by a third or more.", "A separate calculation of its harmonic spectrum, by frozen waves, found no imaginary mode at its own wavevectors."]}, "run_times": {"this_property": ["Drawing of randomly displaced supercells: 2 s on 4 vCPUs (AMD EPYC).", "r²SCAN+U single point, 5 runs (140 atoms, 4 k-points, spin-polarised): 5 s each on one H100 GPU, summing to 25 s.", "r²SCAN+U single point, 7 runs (spin-polarised): from 29 s (112 atoms, 2 k-points) to 3.4 min (140 atoms, 4 k-points) on 16 vCPUs (AMD EPYC), summing to 10 min.", "r²SCAN+U single point, 42 runs (spin-polarised): from 41 s (84 atoms, 2 k-points) to 6.1 min (140 atoms, 2 k-points) on 4 vCPUs, summing to 1.9 h.", "PBEsol+U single point (28 atoms, 24 k-points, spin-polarised): 25 s on 4 vCPUs (AMD EPYC).", "PBEsol+U single point (28 atoms, 175 k-points, spin-polarised): 30 s on 16 vCPUs (AMD EPYC).", "PBEsol+U relaxation (28 atoms, 24 k-points, spin-polarised, 6 steps): 18 s on 16 vCPUs (AMD EPYC).", "PBEsol+U single point with band energies, 2 runs (28 atoms, 175 k-points, spin-polarised): 35 s (bands at 33 k-points) and 50 s (bands at 80 k-points) on 16 vCPUs (AMD EPYC).", "PBEsol+U DFPT permittivity and Born charges with their ground state (28 atoms, 54 k-points, 96-point k-mesh for the field's response in a reduced basis, spin-polarised): 5.5 min on one H100 GPU.", "phono3py and FourPhonon, phonon Boltzmann transport with three-phonon scattering and randomly sampled four-phonon processes, after a fit of force constants to given forces (28 atoms, 225 three-phonon q-points): 3.5 min on 16 vCPUs (Intel Xeon).", "Together these used 12 vCPU-hours and 5.9 min of an H100."]}}